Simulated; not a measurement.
{"formula": "Pd4AuZn3", "space_group": "P4/mmm", "property": "Mössbauer parameters", "of": {"nucleus": "197Au"}, "method": {"name": "r²SCAN", "program": "dft", "known_error": "Those of linear gold(I) were 11 to 38% too small, and those of square-planar gold(III) up to 1.9 mm/s off, most of all where the measured one is near zero."}, "notes": ["Spin–orbit coupling is left out, which can move the gradients at and beside Au. In our tests it moved some heavy elements' by next to nothing, and Bi's in Bi₂Se₃ by over half."], "structure": {"cell": {"a": 4.088, "c": 6.972}, "sites": [["Pd", "4i", 0, 0.5, 0.268], ["Au", "1a", 0, 0, 0], ["Zn", "1b", 0, 0, 0.5], ["Zn", "1c", 0.5, 0.5, 0], ["Zn", "1d", 0.5, 0.5, 0.5]], "relaxed_in": "r²SCAN", "starting_structure": "a calculated one from the Alexandria database"}, "values": {"sites": {"Au": {"isomer_shift_mm_per_s": null, "quadrupole_splitting_mm_per_s": -1.03, "Vzz_1e21_V_per_m2": -9.69, "asymmetry": 0, "Vzz_axis": "along c"}}}, "ground_state": {"method": "r²SCAN", "program": "dft", "energy_above_hull_meV_per_atom": 5, "magnetic_order": "none"}, "notes_on_the_results": {"notes": ["The parameters are for atoms at rest. Velocities are for the γ ray of 77.3 keV. The splitting has the sign of eQVzz, for the ground level's tabulated quadrupole moment Q of +547 mb (Stone, IAEA, INDC(NDS)-0833, 2021).", "At Au the isomer shift comes out as +1.43 mm/s.", "By Löwdin's projections in the DFT code, Au's d orbitals hold 9.77 electrons, and dxy + dx²−y² − (dxz + dyz)/2 − dz² is +0.01, with z along the axis of Vzz. These counts move charge from anions to cations, so they compare only between sites with like neighbours, and to about 0.03 electron. A positive imbalance makes Vzz more positive, but uneven p orbitals, which aren't counted, often outweigh it.", "The isomer shift is against a source in Pt, from the density at the nucleus by a straight line that is fitted to the measured shifts of 12 sites. It misses those by nearly a fifth of their range, so the shift isn't given as a value."]}, "run_times": {"this_property": ["r²SCAN single point with electric field gradients (8 atoms, 3,200 k-points): 72 s on 4 vCPUs (Intel Xeon).", "r²SCAN single point with electric field gradients on a coarser k-mesh as a check (8 atoms, 1,536 k-points): 45 s on 4 vCPUs (Intel Xeon).", "r²SCAN single point (8 atoms, 720 k-points): 24 s on 4 vCPUs (AMD EPYC).", "Together these used 9.4 vCPU-minutes."]}}